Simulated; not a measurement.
{"formula": "Ca2CrNbO6", "space_group": "P2_1/c", "property": "orbital make-up of the electronic states", "method": {"name": "r²SCAN+U (U = 1 eV on Cr), with Löwdin's projections of the states", "program": "our DFT code", "known_error": "In our tests on eleven compounds of Cr to Ni, VASP's U, which acts on other orbitals than our DFT code's, gave the d states 1 to 9 points more of the valence edge, in one made the lowest empty state another band's, and moved the d states' centre up by up to 0.4 eV and the anion's p down by up to 0.6 in the five where those were compared, while another choice of orbitals often changes a share by 10 to 60% of itself."}, "notes": ["Our DFT code projects the states on free atoms' orbitals, made orthogonal by Löwdin's method, and our own script averages over energy, so counts and shares are approximate.", "A shell's centre is the mean energy of the middle 80% of its filled states, over all its element's atoms, and its marks are the means around their 10% and 90% points. Its count includes its share of the bonds, so a formally empty shell has one too.", "What a shell has below the lowest energy that is counted, as in the 2s bands of N, O and F, is left out, so its count can be short.", "Energies are from the valence-band top, and states are counted down to −12 eV. A shell may have gaps between its marks, so its centre is a mean and needn't be a level. Weight in a distant band can pull a mark far out, and the centre too.", "The U lowers the filled states of the shell that it acts on and raises the empty ones, so these figures depend on its size.", "The shares of the highest filled and the lowest empty state are means over any states that are degenerate with them. Those within 0.3 eV can differ, since a flatter band nearby can outweigh that state.", "The rest of the states lies in shells that aren't named, such as most elements' outer s, or in no orbital, as between the atoms. Most metals' empty p shells aren't projected on, so their neighbours' counts and shares take in part of that weight.", "The empty d shell of Ca is projected on for the shares, and not for the counts.", "The d shell of Ca is wide enough to take in part of the neighbours' states, so its weight in the filled states can be too high.", "The remaining notes are on the crystal's structure and ground state.", "In our tests on oxides, the gap in r²SCAN with a U missed measured ones by 0.5 eV on average, and was about as often too wide as too narrow.", "r²SCAN+U can choose the wrong magnetic order, or give one to a crystal that really has none."], "structure": {"cell": {"a": 5.403, "b": 5.518, "c": 9.389, "beta": 124.92}, "sites": [["Ca", "4e", 0.238, 0.0463, 0.7486], ["Cr", "2a", 0, 0, 0], ["Nb", "2d", 0.5, 0, 0.5], ["O", "4e", 0.1636, 0.2072, 0.4573], ["O", "4e", 0.249, 0.7086, 0.455], ["O", "4e", 0.3341, 0.0235, 0.25]], "relaxed_in": "r²SCAN+U (U = 1 eV on Cr)", "starting_structure": "a calculated one from the Open Quantum Materials Database"}, "values": {"filled_shells": {"Cr 3d": {"electrons_per_atom": 4.1, "centre_eV": -2.29, "lower_mark_eV": -5.1, "upper_mark_eV": -0.3}, "Nb 4d": {"electrons_per_atom": 2.6, "centre_eV": -4.64, "lower_mark_eV": -5.6, "upper_mark_eV": -2.7}, "O 2p": {"electrons_per_atom": 5.1, "centre_eV": -3.13, "lower_mark_eV": -5.2, "upper_mark_eV": -1.5}}, "shares_within_0.3_eV_of_the_valence_band_top_percent": {"Cr 3d": 57, "O 2p": 38, "Ca 3d": 2, "Nb 4d": 1, "the rest": 3}, "shares_within_0.3_eV_of_the_conduction_band_bottom_percent": {"Nb 4d": 47, "Cr 3d": 33, "O 2p": 11, "Ca 3d": 3, "the rest": 6}, "shares_of_the_highest_filled_state_percent": {"Cr 3d": 54, "O 2p": 41, "Ca 3d": 2, "Nb 4d": 1, "the rest": 2}, "shares_of_the_lowest_empty_state_percent": {"Nb 4d": 50, "Cr 3d": 35, "O 2p": 8, "Ca 3d": 3, "the rest": 4}}, "ground_state": {"method": "r²SCAN+U", "program": "our DFT code", "energy_above_hull_meV_per_atom": 0, "magnetic_order": "antiferromagnetic"}, "run_times": {"this_property": ["Our DFT code, r²SCAN+U single point with density of states, 2 runs (20 atoms, 100 k-points, 800-point k-mesh for the density of states, spin-polarised): 84 s to 2.3 min each on 16 vCPUs.", "Of these, the runs added for the analysis of the shells used 37 vCPU-minutes.", "Of these, the runs added for the analysis of the band edges used 22 vCPU-minutes."]}}